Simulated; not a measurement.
{"film": "amorphous In–Ga–Zn oxide (In:Ga:Zn = 1:1:4)", "defect": "an oxygen vacancy", "method": "Plane-wave PAW DFT in VASP 6.6.1, with the potentials In_d, Ga_d_GW, Zn, O and H, at 450 eV, in a periodic amorphous cell of about 72 metal atoms, made self-consistent at the one k-point (¼, ¼, ¼). Each run begins with a rough one in PBEsol, which in a charged cell gives a BRMIX warning, as it starts from neutral atoms. Every run is a single point at a structure that r²SCAN relaxed in our DFT code, in a cell that a learned potential had quenched. A defect's structure is a minimum from a search about one site. It needn't be the lowest there, nor its charge the stable one. The cell has one defect for about 100 O, and a uniform background cancels any charge. Its O are matched to the perfect film's by the least movement, which also names any vacant site, and a distance from the defect is from the nearest of that site and its H. r²SCAN and LAK are meta-GGAs, and HSE06 is a screened hybrid. A quadrupole coupling, as NMR sees it, is C_Q = eQV_zz/h, where V_zz is the largest principal value in size of the electric field gradient at the nucleus, with the atoms at rest and no spin. η is that tensor's asymmetry, from 0 to 1, and near 1 the sign of C_Q means little. Q is 2.85783 for ²H, −25.58 for ¹⁷O, 772 for ¹¹⁵In, 107 for ⁷¹Ga and 122 for ⁶⁷Zn, in mb (Pyykkö, Mol. Phys. 116, 1328, 2018), the last good to 8%. The cores are frozen, so their polarisation is left out. The atoms described are any H, any hydroxyl's O, the nearest metal to any H on metal and, where electrons are trapped, the nearby metal or pair of metals whose spheres gain most s electrons in r²SCAN. Beside an H, those must also match the metals that hold the electrons in our DFT code. If that leaves no O or no metal, the most changed one is added, which is that within 4 Å whose 1s level the defect moves most, up or down. In, Ga and Zn count as bonded to O within 2.65, 2.35 and 2.5 Å, and to H within 2.45, 2.2 and 2.25, and H to O within 1.3.", "film's_making": "The film is modelled by 6 cubic, periodic and stoichiometric cells of 156 atoms, with no surface and no hydrogen of their own. A learned potential cooled each from a melt, at 10 K/ps from 1,900 to 700 K, at no pressure. 2 more of this film's cells were dropped for beginning to crystallise. r²SCAN relaxed the cells to zero pressure, though a cube keeps a shear stress of about 1 GPa, and aged them: it put a vacancy (neutral, and +2) or a proton at each O, or a hydride beside each metal atom, relaxed, undid that and relaxed again, and kept any form that was over 0.04 eV lower with no O–O or metal–metal bond. A wider search can still find lower ones. A sputtered or ALD film isn't made so, and its structure may differ.", "known_errors": "Against PySCF's r²SCAN with all electrons in 11 small molecules, the gradients at In, Ga and Zn were on average 10 to 12% too small with the usual potentials, and 2 to 4% with semicore ones, which free the next s and p shells. With either they were about 4% too small at O, and 3% too large at H. In four cells of amorphous InGaZnO₄, semicore potentials raised In's by 10%, Ga's by 9% and Zn's by 4%. No value here is corrected for that. In five defects' cells with the usual potentials, a cutoff of 600 eV or four k-points moved an element's in r²SCAN by under 1% on average. No larger cell was tried, and no second code has repeated a film.", "lab_check": "Against seven measured couplings of Zn, Ga and O in crystalline oxides and hydroxides, r²SCAN's median miss was 20%, which misses our bar of 15%, LAK's 20% and HSE06's 18%. r²SCAN's were 20 to 26% too small at three Ga, 43% at the one Zn, and up to 17% too large at three O. With semicore potentials, which we tried afterwards, its median miss was 18%. We found none at In or H, or in a film.", "series": "Quadrupole couplings: oxygen vacancies in amorphous In–Ga–Zn oxide (In:Ga:Zn = 1:1:4)", "cell": {"name": "cell 4, site 118", "atoms_with_no_defect": "In12 Ga12 Zn48 O84", "side_Å": 12.52, "film's_density_g/cm³": 5.7}, "charge": "0", "metals_about_the_vacant_site_in_the_perfect_film": "GaZn2", "atoms_within_4_Å_of_the_defect_or_described_below,_by_their_numbers_in_this_cell,_xyz_in_Å": "the vacant site: 0.00 0.00 0.00; Zn 59: 1.29 0.53 -0.65; Ga 18: 0.39 -1.48 0.56; Zn 34: -1.49 0.98 -0.34; O 148: -2.68 -0.55 -0.59; O 88: -0.85 -2.33 1.66; O 102: 1.96 -1.70 1.49; O 101: 1.34 2.39 -1.35; O 151: 0.48 -2.99 -0.59; O 154: 2.15 -0.63 -2.27; O 139: 3.17 0.69 -0.01; Zn 68: 1.13 -2.31 -2.25; O 106: -2.61 2.11 0.86; O 81: -1.93 2.31 -1.74; O 122: 1.83 2.37 2.01; In 4: -2.85 -2.08 0.89; Zn 28: -0.21 2.57 -2.57; Zn 47: 1.25 3.41 0.38; O 143: 0.01 0.91 -3.58; O 90: -0.70 -2.49 -3.04", "nuclei": [{"nucleus": "¹⁷O of atom 102", "is": "the most changed O within 4 Å", "neighbours_(and_how_many_O_each_metal_has)": "Ga at 1.84 Å (3 O), Zn at 1.96 Å (4 O), In at 2.07 Å (6 O)", "from_the_defect_Å": 3.0, "in_the_perfect_film": "Ga at 1.82 Å (4 O), Zn at 1.97 Å (4 O), In at 2.08 Å (6 O)", "moved_from_there_Å": 0.09, "in_the_perfect_film_in_r²SCAN": {"C_Q_MHz": 5.12, "η": 0.56}, "C_Q_MHz": {"r²SCAN": 5.45, "LAK": 5.11, "HSE06": 5.67}, "η": {"r²SCAN": 0.5, "LAK": 0.48, "HSE06": 0.54}}, {"nucleus": "⁷¹Ga of atom 18", "is": "a metal with a share of the trapped electrons", "neighbours": "O at 1.84, 1.86 and 1.90 Å; nearest metal Zn at 2.51 Å", "from_the_defect_Å": 1.63, "in_the_perfect_film": "O at 1.82, 1.82, 1.83 and 1.88 Å; nearest metal Ga at 2.97 Å", "moved_from_there_Å": 0.23, "s_electrons_gained_in_r²SCAN": 0.07, "in_the_perfect_film_in_r²SCAN": {"C_Q_MHz": 13.3, "η": 0.58}, "C_Q_MHz": {"r²SCAN": 14.4, "LAK": 14.7, "HSE06": 14.7}, "η": {"r²SCAN": 0.86, "LAK": 0.87, "HSE06": 0.84}}, {"nucleus": "⁶⁷Zn of atom 59", "is": "a metal with a share of the trapped electrons", "neighbours": "O at 1.99, 1.99 and 2.17 Å; nearest metal Ga at 2.51 Å", "from_the_defect_Å": 1.54, "in_the_perfect_film": "O at 1.89, 1.94, 1.99 and 2.08 Å; nearest metal Zn at 2.89 Å", "moved_from_there_Å": 0.35, "s_electrons_gained_in_r²SCAN": 0.06, "in_the_perfect_film_in_r²SCAN": {"C_Q_MHz": -21.4, "η": 0.63}, "C_Q_MHz": {"r²SCAN": 17.3, "LAK": 18.0, "HSE06": 18.6}, "η": {"r²SCAN": 0.91, "LAK": 0.95, "HSE06": 0.97}}], "other_atoms_within_4_Å": {"columns": "the atom (and its neighbours), its distance from the defect in Å, C_Q in MHz in the perfect film in r²SCAN, the same here in r²SCAN, LAK and HSE06, and η here in r²SCAN", "rows": ["Zn 34 (3 O, was 4 O) 1.82 -19.2 -13.4 -13.5 -13.8 0.76", "O 148 (In2Zn2) 2.80 2.37 0.93 0.97 0.99 0.57", "O 88 (InGa2) 2.98 4.87 5.17 4.82 5.33 0.69", "O 101 (Zn4) 3.06 1.78 -1.62 -1.56 -1.67 0.20", "O 151 (InGaZn) 3.09 -3.96 -4.06 -3.84 -4.27 0.57", "O 154 (GaZn3) 3.19 2.62 2.34 2.26 2.44 0.31", "O 139 (GaZn2) 3.25 5.49 5.43 5.14 5.59 0.61", "Zn 68 (4 O) 3.42 -14.2 -13.4 -13.5 -13.8 0.89", "O 106 (InZn3) 3.46 -2.27 2.37 2.23 2.46 0.48", "O 81 (Zn4) 3.48 2.06 -2.53 -2.40 -2.64 0.96", "O 122 (InGaZn) 3.60 5.22 5.12 4.73 5.33 0.49", "In 4 (6 O) 3.64 -194 -168 -167 -177 0.44", "Zn 28 (4 O) 3.65 9.5 9.4 9.6 9.6 0.75", "Zn 47 (4 O) 3.66 -13.2 -12.2 -12.4 -12.9 0.17", "O 143 (GaZn2) 3.70 4.33 4.15 3.76 4.36 0.35", "O 90 (In2GaZn) 3.99 3.60 3.50 3.29 3.65 0.54"]}, "run_times": ["r²SCAN ground state, with core levels and field gradients, in VASP, 2 runs (155 to 156 atoms): 469 to 666 s each on 16 vCPUs (AMD EPYC, Intel Xeon).", "LAK ground state, with core levels and field gradients, in VASP (155 atoms): 749 s on 16 vCPUs (Intel Xeon).", "HSE06 ground state, with core levels and field gradients, in VASP (155 atoms): 2,010 s on 16 vCPUs (Intel Xeon)."]}